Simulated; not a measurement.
{"what": "The passage of one Hf atom through monolayer 1H-WS₂ with two neighbouring empty S columns.", "series": ["Metals through monolayer 1H-WS₂ with two neighbouring empty S columns (the metal changes)", "Hf through openings in monolayer 1H-WS₂ (the opening changes)"], "method": "Plane-wave PAW DFT in our DFT code, with a smooth cutoff about 330 eV, Gaussian smearing of 0.01 eV, a dipole correction and a search for lower electronic states at each minimum and top. Structures, and every value that names no other method, are from r²SCAN+rVV10 on Γ alone, at its own lattice constant. The values of HSE06+rVV10, rev-vdW-DF2, RPBE are single points at those structures, and not their own minima or saddles. HSE06's rVV10 has our DFT code's own fitted damping. RPBE has no dispersion. Each value under energies includes the change that r²SCAN+rVV10 gave on a Γ-centred 3×3 k-mesh. The periodic cell is neutral, with one guest, and the sheet free-standing, with no substrate, metal film or field. Energies are static, with no zero-point or thermal terms, and with collinear spin and no spin–orbit coupling.", "search": "The learned potential PET-MAD-S 1.6 proposed the structures: it dropped the atom on up to ten spots of each face (or of one, where they're alike) and put it at 16 random places in the sheet, all within 3.0 Å of the defect's middle, and relaxed 9 ways through, of which 3 had their minima relaxed in DFT. The minima and tops given here were then relaxed in r²SCAN+rVV10, with every atom free and the cell fixed, the tops by a climbing elastic band. The atom was also dropped into the widest channel in r²SCAN+rVV10 itself. The path is the lowest over all those hops, which may be joined through copies by symmetry. Hops that looked far lower than the highest weren't climbed. No path was tried on which the atom stays behind in place of one of the sheet's, so a lower route may exist. The landings and the path were chosen on the coarser k-mesh. In choosing the deepest minimum, one more within 0.15 eV of the lowest was also compared on the finer one.", "lab_check": "The barriers are unchecked, as we found no measured one for a metal's passage through a known opening. Against related measurements, mostly on supported sheets or bulk crystals, r²SCAN+rVV10 missed two of our marks. Taking a top under the free atom's energy plus 0.3 eV as passable, it gave 4 of 5 reported outcomes (3 of them inferred with DFT's help), but not the only one that was blocked, Au at bilayer silica. For K on graphene it gave a binding 46% (0.46 eV) stronger, and a height just over 7% lower, than those on graphite, against marks of 25% and 7%. It met our marks on 6 bond lengths in graphene's holes (1.2% off on average; 4 are EXAFS fits of N-doped carbon powders) and on adatoms' sites and magnetism (5 of 6 right, but not Co's site).", "known_errors": "The search can miss a lower path or minimum. A second one, with other random starts and twice the effort, moved 5 of 58 random cases' barriers by over 0.1 eV: one down by 0.4 eV (53%), and four up by 8 to 14%. Another learned potential led DFT to a barrier over 0.1 eV lower in 2 of 27 (by 4 to 5%), and to such a deeper minimum in 1 of 28 (by 7% of its binding). Cells about twice as large moved 10 barriers by 0.05 eV on average (1.5% of their mean, but 45% of the smallest), and their binding energies by up to 7%, though the cases that depend most on the k-mesh weren't among them. In 4 cases VASP, on the same structures, differed by up to 0.02 eV in the barrier (at most 8%) and up to 0.13 eV in the binding energy (29% of that one).", "definitions": "A minimum counts if the guest has pulled none of the sheet's atoms from its place and lies within 3.8 Å of the defect's axis, or else only where no other was found. A landing is the lowest such one that an atom dropped from that side relaxed into, which can lie within the sheet, or at which the proposed paths stopped at over 2.1 Å from the middle on that side, if the way from there has the same top. A barrier is the path's top over that landing, so it leaves out the energy to get away again afterwards. The binding energy is the free atom's and the empty sheet's, less that of the deepest minimum that counts, which needn't lie on the path. A height is over the sheet's middle plane, as that lies about the atom. The solid metal is hcp Hf.", "empty_sheet": {"cell": "W27S50", "unstrained_lattice_constant_A": 3.17, "faces_are_alike": true, "widest_straight_channel_radius_to_the_nuclei_A": 1.65, "cell_moment_muB": {"r²SCAN+rVV10": 0.0, "HSE06+rVV10": 0.0, "rev-vdW-DF2": 0.0, "RPBE": 0.0}, "highest_filled_and_lowest_empty_level_from_the_upper_vacuum_eV": {"r²SCAN+rVV10": [-5.85, -5.03], "HSE06+rVV10": [-6.12, -4.89]}, "about": "This is the lowest form that was found from starts near the plain cut. One whose atoms have hopped to other sites could be lower.", "largest_move_as_the_opening_relaxed_A": 0.28}, "free_atom_moment_muB": {"r²SCAN+rVV10": 2.0, "HSE06+rVV10": 2.0, "rev-vdW-DF2": 2.0, "RPBE": 2.0}, "outcome": "In r²SCAN+rVV10 the opening holds the atom 4.4 eV more tightly than the perfect sheet does, so getting away costs more than passing.", "energies": {"barrier_from_above_eV": {"r²SCAN+rVV10": 3.31, "HSE06+rVV10": 3.41, "rev-vdW-DF2": 3.51, "RPBE": 3.57}, "binding_energy_eV": {"r²SCAN+rVV10": 6.61, "HSE06+rVV10": 6.86, "rev-vdW-DF2": 6.34, "RPBE": 5.44}, "top_over_the_free_atom_eV": {"r²SCAN+rVV10": -3.3, "HSE06+rVV10": -3.45, "rev-vdW-DF2": -2.83, "RPBE": -1.87}, "deepest_minimum_over_the_solid_metal_eV": {"r²SCAN+rVV10": 0.08}, "top_over_the_solid_metal_eV": {"r²SCAN+rVV10": 3.39}, "deepest_minimum_over_an_adatom_on_the_perfect_sheet_eV": {"r²SCAN+rVV10": -4.44, "HSE06+rVV10": -4.87, "rev-vdW-DF2": -4.32, "RPBE": -4.11}, "top_over_an_adatom_on_the_perfect_sheet_eV": {"r²SCAN+rVV10": -1.13, "HSE06+rVV10": -1.46, "rev-vdW-DF2": -0.81, "RPBE": -0.54}}, "agreement": {"barrier_from_above": "The 4 functionals span 0.26 eV (8% of r²SCAN+rVV10's value), and agree on the sign.", "binding_energy": "The 4 functionals span 1.42 eV (21% of r²SCAN+rVV10's value), and agree on the sign.", "top_over_the_free_atom": "The 4 functionals span 1.58 eV (48% of r²SCAN+rVV10's value), and agree on the sign."}, "rates": {"about": "log₁₀ of the passages a second of an atom at the upper landing, by Arrhenius's law with an assumed, and not calculated, attempt frequency of 10¹³ per second. It leaves out getting away on the far side, and the atom's leaving by easier ways.", "at_100_C": {"r²SCAN+rVV10": -31.7, "HSE06+rVV10": -33.1, "rev-vdW-DF2": -34.4, "RPBE": -35.2, "spread_in_decades": 3.5}, "at_400_C": {"r²SCAN+rVV10": -11.8, "HSE06+rVV10": -12.5, "rev-vdW-DF2": -13.3, "RPBE": -13.7, "spread_in_decades": 1.9}}, "landing_from_above": {"height_A": 1.9, "nearest_neighbours_A": {"S": [2.6, 2.75], "W": [2.63, 2.65, 2.78]}, "guest_hirshfeld_moment_muB": 0.0, "guest_bader_charge_e": 1.3, "largest_move_of_a_sheet_atom_A": 0.26, "cell_moment_muB": {"r²SCAN+rVV10": 0.0, "HSE06+rVV10": 0.0, "rev-vdW-DF2": 0.0, "RPBE": 0.0}, "highest_filled_and_lowest_empty_level_from_the_upper_vacuum_eV": {"r²SCAN+rVV10": [-5.27, -4.31], "HSE06+rVV10": [-5.54, -4.15]}}, "top_of_the_path": {"height_A": 0.78, "nearest_neighbours_A": {"S": [2.5, 2.53, 2.61, 2.62], "W": [2.63, 2.64, 2.84, 2.91]}, "guest_hirshfeld_moment_muB": 0.05, "guest_bader_charge_e": 1.61, "sheet_bonds_opened": ["W–W from 2.84 to 4.44 Å", "S–W from 2.31 to 3.09 Å", "S–W from 2.51 to 3.87 Å"], "sheet_bonds_made": ["S–W from 3.65 to 2.52 Å", "S–W from 3.93 to 2.49 Å"], "largest_move_of_a_sheet_atom_A": 2.05, "cell_moment_muB": {"r²SCAN+rVV10": 0.0, "HSE06+rVV10": 0.0, "rev-vdW-DF2": 0.0, "RPBE": 0.0}, "highest_filled_and_lowest_empty_level_from_the_upper_vacuum_eV": {"r²SCAN+rVV10": [-5.6, -5.06], "HSE06+rVV10": [-5.89, -4.91]}, "energy_of_bending_the_sheet_alone_eV": 5.58}, "path": {"about": "From above to below, in r²SCAN+rVV10, without the finer mesh. Energies count from the landing from above, and the images' include the smearing's entropy.", "steps": [{"minimum_eV": 0.0, "height_A": 1.9, "nearest_neighbours_A": {"S": [2.6, 2.75], "W": [2.63, 2.65, 2.78]}}, {"hop": "not climbed, as it looked far lower than the highest"}, {"minimum_eV": 0.73, "height_A": 2.0, "nearest_neighbours_A": {"S": [2.4, 2.52, 2.58], "W": [2.65, 2.76, 3.11, 3.47]}}, {"hop": "a copy of another by symmetry", "top_eV": 3.26, "images_height_A": [2.0, 1.91, 1.51, 0.78, 0.27, -0.26, -0.51, -1.29, -1.93], "images_eV": [0.73, 1.34, 2.58, 3.26, 2.04, 0.99, 0.97, 0.72, 0.13], "images_cell_moment_muB": [2.0, 0.0, 0.0, 0.0, 0.0, 0.0, 0.0, 0.0, 0.0]}, {"minimum_eV": 0.13, "height_A": -1.93, "nearest_neighbours_A": {"W": [2.46, 2.92, 3.18, 3.25], "S": [2.48, 2.65]}}, {"hop": "not climbed, as it looked far lower than the highest"}, {"minimum_eV": 0.0, "height_A": -1.9, "nearest_neighbours_A": {"S": [2.6, 2.75], "W": [2.63, 2.65, 2.78]}}], "crosses_this_far_from_the_axis_A": 0.7, "higher_paths_tops_eV": [3.47, 3.47]}, "structures": {"about": "Cartesian positions in Å, from r²SCAN+rVV10, of the guest and of 24 of the sheet's atoms about its way.", "cell": [[14.265, 8.236, 0.0], [-14.265, 8.236, 0.0], [0.0, 0.0, 17.0]], "empty": ["W 2.15 -0.56 0.00", "S 3.81 -1.35 1.55", "S 3.81 -1.35 -1.55", "S -3.83 1.38 1.56", "S -3.83 1.38 -1.56", "W -0.69 -0.40 0.00", "W -2.21 2.18 0.00", "S -2.34 4.01 1.55", "S -2.34 4.01 -1.55", "W 0.59 2.14 0.00", "S 2.17 1.25 1.56", "S 2.17 1.25 -1.56", "W -0.79 4.97 0.00", "S 0.74 3.97 1.55", "S 0.74 3.97 -1.55", "W 3.87 2.24 0.00", "W -2.27 -3.11 0.00", "S -0.72 -4.00 1.56", "S -0.72 -4.00 -1.56", "W 0.79 -3.00 0.00", "S -5.47 -1.34 1.55", "W -3.83 -0.41 0.00", "S -2.14 -1.23 1.59", "S -2.14 -1.23 -1.59"], "landing_from_above": ["Hf -1.10 1.08 1.88", "W 2.20 -0.55 0.03", "S 3.85 -1.36 1.58", "S 3.84 -1.35 -1.53", "S -3.82 1.37 1.58", "S -3.92 1.34 -1.60", "W -0.57 -0.61 -0.10", "W -2.35 2.29 -0.10", "S -2.36 4.06 1.52", "S -2.34 4.15 -1.63", "W 0.66 2.14 0.00", "S 2.21 1.26 1.59", "S 2.23 1.23 -1.54", "W -0.80 5.01 -0.03", "S 0.72 4.00 1.55", "S 0.74 4.01 -1.56", "W 3.89 2.24 0.02", "W -2.30 -3.14 -0.01", "S -0.72 -4.02 1.54", "S -0.72 -4.03 -1.57", "W 0.80 -3.02 -0.02", "S -5.47 -1.35 1.56", "W -3.85 -0.43 -0.01", "S -2.14 -1.29 1.59", "S -2.24 -1.29 -1.61"], "top_of_the_path": ["Hf -1.38 0.52 1.08", "W 2.16 -0.90 0.11", "S 3.89 -1.41 1.56", "S 3.78 -1.43 -1.59", "S -3.74 1.50 1.59", "S -3.78 1.37 -1.51", "W -0.01 -1.70 1.42", "W -2.29 2.69 -0.11", "S -2.39 4.35 1.51", "S -2.38 4.33 -1.75", "W 0.37 2.48 -0.01", "S 1.00 0.56 1.84", "S 1.98 1.15 -1.26", "W -0.81 5.18 -0.09", "S 0.71 4.17 1.52", "S 0.68 4.10 -1.68", "W 3.85 2.26 -0.16", "W -2.30 -3.16 0.24", "S -0.66 -4.08 1.74", "S -0.73 -3.96 -1.47", "W 1.08 -3.35 0.00", "S -5.61 -1.37 1.62", "W -3.96 -0.46 0.15", "S -2.53 -1.50 2.07", "S -1.93 -1.08 -0.91"]}, "run_times": ["relaxation with r²SCAN+rVV10 in our DFT code (3 atoms): 5 s on 8 vCPUs (AMD EPYC).", "starting structures, relaxed by the learned potential PET-MAD-S 1.6 (77 atoms): 58 s on 4 vCPUs (AMD EPYC).", "r²SCAN+rVV10 relaxations in our DFT code, with searches for lower electronic states, 26 runs (77 to 78 atoms): 67 to 828 s each on 16 vCPUs (AMD EPYC, Intel Xeon).", "a search for resting places and paths, by the learned potential PET-MAD-S 1.6 (78 atoms): 1,151 s on 8 vCPUs (AMD EPYC).", "r²SCAN+rVV10 climbing elastic band in our DFT code, with a search for lower electronic states at its top, 3 runs (78 atoms): 989 to 3,762 s each on 16 vCPUs (Intel Xeon).", "single points in our DFT code, with searches for lower electronic states, by r²SCAN+rVV10, rev-vdW-DF2, RPBE, 5 runs (1 to 78 atoms): 61 to 972 s each on 16 vCPUs (AMD EPYC, AMD EPYC 9755, Intel Xeon).", "HSE06+rVV10 single point in our DFT code, started from r²SCAN+rVV10's, with searches for lower electronic states, 2 runs (78 atoms): 35 to 43 s each on one H100.", "single points in our DFT code, with searches for lower electronic states, by r²SCAN+rVV10 (77 atoms): 818 s on 16 vCPUs (Intel Xeon).", "HSE06+rVV10 single point in our DFT code, started from r²SCAN+rVV10's, with searches for lower electronic states, 2 runs (1 to 77 atoms): 17 to 27 s each on one H200.", "r²SCAN+rVV10 relaxation of the solid metal in our DFT code (2 atoms): 21 s on 8 vCPUs (AMD EPYC)."]}